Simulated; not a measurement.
{"formula": "LaAlTe3", "space_group": "C2/m", "property": "effective masses", "method": {"name": "r²SCAN+rVV10 without spin–orbit coupling or phonons, as the bare bands' conductivity masses, averaged over each edge's carriers at 300 K", "program": "The DFT code and BoltzTraP2 26.3.1", "known_error": "In our tests against HSE06 with spin–orbit coupling, r²SCAN's mean masses were 8% off for the electrons of 12 semiconductors and 13% off for the holes of nine, which were mostly too light."}, "notes": ["A carrier's mass is the harmonic mean over directions.", "The distance to the next band is the least at one k-point, among the states within 0.1 eV of the edge.", "Spin–orbit coupling on its heavy atoms can change the masses markedly.", "Coordinates of k are in the reciprocal axes of the conventional cell.", "The remaining notes are on the crystal's structure and ground state.", "Without spin–orbit coupling, a narrow gap in r²SCAN+rVV10 of a compound of Sb, Te, Hg or Tl can be too wide as well as too narrow."], "caution": "Some of these results are doubtful; see the notes after them.", "values": {"electron_mass_mₑ": 0.68, "electron_masses_by_direction_mₑ": {"along b": 0.52, "at 18° from [10−1]": 0.72, "at 34° from [101]": 0.92}, "electron_density_of_states_mass_mₑ": 0.85, "effective_density_of_conduction_states_at_300_K_per_cm3": 2e+19, "conduction_bottom_at": "Γ", "distance_to_the_next_conduction_band_eV": 0.27, "hole_mass_mₑ": 0.6, "hole_masses_by_direction_mₑ": {"along b": 0.41, "at 15° from the normal to the bc plane": 0.61, "at 15° from c": 1.1}, "hole_density_of_states_mass_mₑ": 0.62, "effective_density_of_valence_states_at_300_K_per_cm3": 1.2e+19, "valence_top_at": "zone-boundary point k = (1, 0, 0)", "distance_to_the_next_valence_band_eV": 0.61}, "structure": {"cell": {"a": 13.844, "b": 9.915, "c": 4.786, "beta": 90.35}, "sites": [["La", "4i", 0.233, 0, 0.7628], ["Al", "4g", 0, 0.3128, 0], ["Te", "4i", 0.3976, 0, 0.2605], ["Te", "8j", 0.1415, 0.1972, 0.2606]], "relaxed_in": "r²SCAN+rVV10", "starting_structure": "a calculated one from the Alexandria database"}, "ground_state": {"method": "r²SCAN+rVV10", "program": "dft", "energy_above_hull_meV_per_atom": 68, "magnetic_order": "none"}, "notes_on_the_results": {"notes": ["With spin–orbit coupling the valence top is at Γ, so the holes' masses may differ from these."]}, "run_times": {"this_property": ["r²SCAN+rVV10 single point with band energies, 6 runs (10 atoms, 80 k-points): from 9 s (bands at 48 k-points) to 19 s (bands at 279 k-points) on 16 vCPUs (AMD EPYC), summing to 90 s.", "r²SCAN+rVV10 single point with band energies (10 atoms, 80 k-points, bands at 1 k-point): 15 s on 4 vCPUs (AMD EPYC).", "BoltzTraP2, band interpolation and Boltzmann transport (10 atoms, 5 bands, 719 irreducible k-points): 25 s on 4 vCPUs (AMD EPYC).", "Together these used 27 vCPU-minutes."]}}